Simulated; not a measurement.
{"property": "binding energies and charge levels of a defect pair", "host": "bixbyite In₂O₃", "formula": "In2O3", "space_group": "Ia-3", "defect": "Si on a site of In next to Ti on a site of In", "symbol": "Si_In–Ti_In", "method": "The defects' values and the gaps are calculated by DFT, and not measured. The main ones are the hybrid HSE06's, with PBE0's and r²SCAN's beside them where those were obtained. The program is the DFT code, a plane-wave PAW code, at 420 eV, with one mean-value k-point in each supercell. In every functional the cell is held at r²SCAN's lattice, and the host's sites and the distances between them are r²SCAN's. At each charge r²SCAN relaxed many starts in the small cell (sites, bonds made or broken, spins and random moves), and the best of those in the main cell. HSE06 then relaxed the best few at the charges that might be stable, with further starts where a carrier might settle on one atom. PBE0, whose gap is wider, relaxed HSE06's lowest states again. Charged cells have Kumagai and Oba's correction (Phys. Rev. B 89, 195205), by our own code, with the static permittivity. Band edges are the perfect crystal's in the same functional, a hybrid's from a coarse mesh plus r²SCAN's change to a fine one, and they aren't shifted to the measured gap. As a check of the size, r²SCAN's lowest structures were relaxed again in the large cell. There is no spin–orbit coupling, dispersion term or vibrational energy. Each run's spin is collinear and fixed. Open shells with no net spin were tried only on dangling bonds in a covalent crystal, or where some moments had turned over by themselves. Holes on separate anions were mostly tried only with parallel spins, so their net spin is undecided.", "known_error": "Against 60 measured levels of pairs, most of them in Si and none a deep one in an oxide, this method's HSE06 missed by 0.09 eV on average and by at most 0.42, so close levels or spins may be in the wrong order, and 14 of the 60 came out metastable or at or beyond a band's edge. Against 18 measured binding energies HSE06 missed by 0.21 eV on average and by at most 0.74, nearly always binding too strongly. Other functionals' values weren't checked against measurements. Levels in wide-gap oxides and nitrides are probably less sure, since they move with the share of exact exchange. The large cell moved about 95% of r²SCAN's levels and bindings by 0.09 eV or less, though it tends to move a layered host's further. Searching 61 defects again, with three times the random moves, found a lower state in HSE06 for 5 of them, by 0.2 to 0.5 eV, and at 7 of 183 stable charges.", "definitions": "The two parts are nearest neighbours of their kinds of site, and an interstitial lies beside its partner or on an atom beside it. A binding energy is the separate parts' energy less the pair's, so it's positive where they attract. At a fixed charge the parts share it in the cheapest way that their counted states allow, which may leave a hole (h⁺) or an electron (e⁻) to the crystal. At a given Fermi level each has its own stable charge, and electrons come and go at that level. A neutral defect is the lowest of its neutral state and its charged ones with their carriers given to the crystal, at the band's edge or self-trapped. Each charge has the lowest sites, shape and spin that were found for it, so a level may join states on unlike sites. Levels are thermodynamic. Stable charges, structures and unlabelled values are HSE06's. A level at or just beyond an edge is of a localised state, and may lie inside the real gap, above all where HSE06's is too narrow. Another functional's values are for the same charges, from its own valence band, and may lie outside its own gap. They're left out where no such state was obtained in it, or its lowest isn't counted. A state isn't counted if a carrier has over 30% of its weight spread on the far half of the atoms, so shallow, hydrogen-like levels are missing, and such a donor or acceptor shows as charged across the gap. Nor is one in which the host breaks down at an extreme charge, by joining its anions with more holes than the parts bring or by further atoms leaving their sites, though most that have a milder charge's shape do count, as do most pairs with v_O at +2. Such states weren't searched in full. A state's energy is its cell's less the perfect cell's, with its electrons exchanged at the valence band's top and no reservoir for its atoms. Its nearest atoms are in Å from its middle. An atom's moment is the spin in its share of the cell, which can be a neighbour's dangling bond's. A small v is a vacancy.", "notes_with_values_in_HSE06_unless_they_name_another_method": ["Some of these results are doubtful; see the notes after them."], "band_gap_eV": {"HSE06": 2.6, "PBE0": 3.3, "r2SCAN": 1.66}, "binding_energies": {"at_fixed_charge": [{"reaction": "Si_In(+1) + Ti_In(+1) + h⁺ → Si_In–Ti_In(+3)", "binding_eV": {"HSE06": 0.26}}, {"reaction": "Si_In(+1) + Ti_In(+1) → Si_In–Ti_In(+2)", "binding_eV": {"HSE06": 0.14, "PBE0": 0.15, "r2SCAN": 0.05, "r2SCAN_in_the_large_cell": 0.04}}], "by_fermi_level_in_HSE06": [{"fermi_level": "the host's own trapped hole's", "reaction": "Si_In(+1) + Ti_In(+1) → Si_In–Ti_In(+3) + e⁻", "binding_eV": {"HSE06": 0.26}}, {"fermi_level": "mid-gap", "reaction": "Si_In(+1) + Ti_In(+1) → Si_In–Ti_In(+2)", "binding_eV": {"HSE06": 0.14}}, {"fermi_level": "the conduction band's bottom", "reaction": "Si_In(+1) + Ti_In(+1) → Si_In–Ti_In(+2)", "binding_eV": {"HSE06": 0.14}}], "between_neutral_defects_in_HSE06": {"binding_eV": {"HSE06": 0.14}, "with_their_carriers_in_the_crystal": ["Si_In–Ti_In(+2)", "Si_In(+1)", "Ti_In(+1)"]}, "further_apart_in_r2SCAN": {"charge": 2, "about": "Some pairings beyond nearest neighbours, on the nearest pair's kinds of site, each relaxed once at its spin, with no search. A negative energy means that it's bound more strongly.", "pairings": [{"sites_apart_Å": 5.08, "energy_above_the_nearest_pair_eV": {"r2SCAN": 0.51}}, {"sites_apart_Å": 5.08, "energy_above_the_nearest_pair_eV": {"r2SCAN": 0.52}}, {"sites_apart_Å": 5.13, "energy_above_the_nearest_pair_eV": {"r2SCAN": 0.4}}, {"sites_apart_Å": 5.13, "energy_above_the_nearest_pair_eV": {"r2SCAN": 0.52}}]}}, "stable_charges_in_HSE06": [3, 2], "charge_transition_levels": [{"transition": "(+3/+2)", "above_valence_band_eV": {"HSE06": 0.24, "PBE0": 0.62, "r2SCAN": -0.35, "r2SCAN_in_the_large_cell": -0.36}, "below_conduction_band_in_HSE06_eV": 2.37}], "parts_alone": {"Si_In": {"stable_charges_in_HSE06": [1], "charge_transition_levels": []}, "Ti_In": {"stable_charges_in_HSE06": [1], "charge_transition_levels": []}}, "states": [{"method": "HSE06", "charge": 3, "stable_for_fermi_levels_eV": [0.0, 0.24], "net_spin_μB": 1, "structure": "One Si lies 0.30 Å from a 6-fold site of In, with 4 O at 1.66 to 1.68 Å. One Ti lies on a 6-fold site of In, with 6 O at 1.85 to 2.42 Å. Those two atoms are 3.45 Å apart. Its largest moments, in μB, are 0.81 on O.", "energy_eV": {"HSE06": 8056.532}, "of_which_Kumagai_Oba_correction_eV": 0.795, "nearest_atoms": ["Si -0.02 -1.16 -1.28", "Ti 0.02 1.16 1.28", "O -1.07 -0.27 -0.35", "O 0.89 -0.25 -2.35", "O -1.00 -2.08 -2.27", "O 0.85 -2.15 -0.23", "O 1.42 0.62 0.20", "O 0.91 2.52 2.17", "O -1.08 2.42 0.34", "O -1.45 0.38 2.39", "O 1.11 -0.14 2.64", "O 1.73 -2.90 -2.70"], "next_state_found": {"method": "HSE06", "higher_by_eV": {"HSE06": 0.1}, "net_spin_μB": 1, "structure": "One Ti lies on a 6-fold site of In, with 6 O at 1.83 to 2.59 Å. One Si lies 0.39 Å from a 6-fold site of In, with 4 O at 1.66 to 1.67 Å. Those two atoms are 3.61 Å apart. Of the host's other atoms, these have drawn apart: In–O from 2.14 to 2.87 Å. Its largest moments, in μB, are 0.68 on O and 0.30 on O."}}, {"method": "HSE06", "charge": 2, "stable_for_fermi_levels_eV": [0.24, 2.6], "net_spin_μB": 0, "structure": "One Si lies 0.32 Å from a 6-fold site of In, with 4 O at 1.68 to 1.69 Å. One Ti lies on a 6-fold site of In, with 6 O at 1.83 to 2.37 Å. Those two atoms are 3.42 Å apart.", "energy_eV": {"HSE06": 8056.77}, "of_which_Kumagai_Oba_correction_eV": 0.279, "nearest_atoms": ["Si -0.02 -1.14 -1.28", "Ti 0.02 1.14 1.28", "O -1.07 -2.04 -2.23", "O 0.79 -0.11 -2.33", "O -1.07 -0.25 -0.30", "O 0.82 -2.10 -0.17", "O 1.44 0.64 0.23", "O 0.92 2.51 2.18", "O -1.08 2.42 0.35", "O -1.45 0.36 2.41", "O 1.11 -0.16 2.64", "O 1.64 -2.77 -2.70"], "next_state_found": {"method": "HSE06", "higher_by_eV": {"HSE06": 0.11}, "net_spin_μB": 0, "structure": "One Si lies 0.30 Å from a 6-fold site of In, with 4 O at 1.68 to 1.69 Å. One Ti lies on a 6-fold site of In, with 6 O at 1.81 to 2.49 Å. Those two atoms are 3.57 Å apart."}}], "search": {"charges_tried": [0, 1, 2, 3, 4], "r2SCAN_relaxations_in_the_small_cell": 257, "r2SCAN_relaxations_in_the_main_cell": 17, "HSE06_relaxations": 9}, "host_crystal": {"lattice": "relaxed in r²SCAN", "primitive_cell_Å": ["5.0785 5.0785 5.0785", "5.0785 -5.0785 -5.0785", "-5.0785 5.0785 -5.0785"], "atoms_Å": ["In 0.0000 0.0000 0.0000", "In 0.0000 5.0785 0.0000", "In 0.0000 0.0000 -5.0785", "In 5.0785 0.0000 0.0000", "In -2.1945 5.0785 -2.5393", "In 7.2731 0.0000 -2.5393", "In 2.1945 0.0000 -2.5393", "In 2.8840 5.0785 -2.5393", "In 2.5393 2.8840 0.0000", "In 2.5393 2.1945 -5.0785", "In 7.6178 2.1945 0.0000", "In -2.5393 2.8840 -5.0785", "In 0.0000 2.5393 -7.2731", "In 5.0785 2.5393 2.1945", "In 5.0785 2.5393 -2.8840", "In 0.0000 2.5393 -2.1945", "O 0.9685 1.4232 -3.7361", "O 4.1100 3.6553 -1.3424", "O -0.9685 3.6553 -3.7361", "O 6.0471 1.4232 -1.3424", "O 0.9685 8.7339 -1.3424", "O 4.1100 -3.6553 -3.7361", "O -0.9685 6.5017 -1.3424", "O 6.0471 -1.4232 -3.7361", "O 1.3424 6.0471 -3.6553", "O 3.7361 -0.9685 -1.4232", "O 1.3424 4.1100 -1.4232", "O 3.7361 0.9685 -3.6553", "O 3.7361 6.0471 3.6553", "O 1.3424 -0.9685 -8.7339", "O 3.7361 4.1100 1.4232", "O 1.3424 0.9685 -6.5017", "O 1.4232 6.4210 0.9685", "O 3.6553 -1.3424 -6.0471", "O 3.6553 6.4210 -0.9685", "O 1.4232 -1.3424 -4.1100", "O 3.6553 3.7361 -4.1100", "O 1.4232 1.3424 -0.9685", "O 1.4232 3.7361 -6.0471", "O 3.6553 1.3424 0.9685"], "static_permittivity_in_r2SCAN_xx_yy_zz": [10.5, 10.5, 10.5], "supercells": {"small": {"atoms": 80, "nearest_image_Å": 10.2}, "main": {"atoms": 160, "nearest_image_Å": 14.4, "matrix": [[-1, 1, 0], [-1, -1, -2], [-1, -2, -1]], "k_point": [-0.02, 0.52, -0.25]}, "large": {"atoms": 320, "nearest_image_Å": 17.6}}}, "notes_on_the_results": {"notes_with_values_in_HSE06_unless_they_name_another_method": ["Si_In–Ti_In(+4) has a state in which atoms of the host have joined or left their sites to take the further holes, which isn't counted. It would lie under the less positive charges for a Fermi level below 0.46 eV.", "Ti_In(+3) has a state in which atoms of the host have joined or left their sites to take the further holes, which isn't counted. It would lie under the less positive charges for a Fermi level below 0.45 eV.", "In HSE06 the host traps a hole by itself, 0.11 eV from the band's edge, so a further one that a defect holds no more than 0.05 eV deeper isn't counted."]}, "run_times": ["search of many r²SCAN relaxations, four at a time, in the small cell, 9 runs (80 atoms): 511 to 1,513 s each on 16 vCPUs (AMD EPYC).", "r²SCAN relaxation, in the main cell, 22 runs: 64 to 452 s each on 8 vCPUs (AMD EPYC).", "HSE06 band edges, in the primitive cell (40 atoms): 15 s on 32 vCPUs (AMD EPYC).", "r²SCAN band edges, in the primitive cell, 2 runs (40 atoms): 7 to 12 s each on 32 vCPUs (AMD EPYC).", "HSE06 relaxation, in the main cell, 10 runs: 6 to 33 s each on one H100.", "r²SCAN relaxation, in the large cell: 54 s on 32 vCPUs (AMD EPYC).", "r²SCAN relaxation, in the large cell, 2 runs: 7 to 14 s each on one H100.", "PBE0 relaxation, in the main cell, 3 runs: 7 to 11 s each on one H100.", "PBE0 band edges, in the primitive cell (40 atoms): 12 s on 32 vCPUs (AMD EPYC)."]}